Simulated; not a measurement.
{"formula": "Sc3SeS2", "space_group": "Immm", "property": "surface energy and work function", "of": {"face": "(0 1 1)", "terminations": ["Sc, with S at 0.75 Å, Sc at 1.53 Å and S at 2.31 Å beneath it as cut", "Se, with Sc at 0.87 Å beneath it as cut"]}, "method": {"name": "r²SCAN on a slab", "program": "dft", "known_error": "In our r²SCAN tests, work functions were 0.2 eV too low on average and up to 0.7 (37 faces of 16 crystals), and five elements' mean surface energies within 21% of measurement; compounds' are untested."}, "notes": ["The surface stress is rough: in our test on one face of a metal, it went from 0.8 to 1.9 N/m with the mesh and the thickness.", "The cut breaks 12.9 Sc–Se (2.65 to 2.76 Å), 8.6 Sc–S (2.65 Å) and 8.6 Sc–Sc (3.60 Å) bonds per nm², for the two new faces together.", "The slab's two sides differ, so its energy and stress are their means, and any pair of numbers is in the order of the terminations.", "The slab is bare and stoichiometric. A learned potential (PET-OMat) chose its cut and starting positions, from which r²SCAN relaxed it, with its middle held. A reconstruction may have been missed, and no other thickness was tried."], "values": {"mean_surface_energy_J_per_m2": 0.94, "work_function_eV": [3.07, 4.39], "mean_tensile_surface_stress_averaged_over_directions_N_per_m": 1.2, "outer_atoms_move_out_from_slab_middle_A": [{"Sc": -0.28}, {"Se": 0.05}]}, "structure": {"cell": {"a": 3.742, "b": 5.292, "c": 11.253}, "sites": [["Sc", "2a", 0, 0, 0], ["Sc", "4i", 0, 0, 0.3193], ["Se", "2d", 0.5, 0, 0.5], ["S", "4j", 0.5, 0, 0.1632]], "relaxed_in": "r²SCAN", "starting_structure": "a calculated one from the Alexandria database", "slab": {"atoms": 18, "thickness_A": 14.4, "surface_cell": {"a": 3.74, "b": 6.49, "gamma": 73.3}}}, "ground_state": {"method": "r²SCAN", "program": "dft", "energy_above_hull_meV_per_atom": 53, "magnetic_order": "none"}, "notes_on_the_results": {"notes": ["Another cut of this face gives 0.84 J/m²."]}, "run_times": {"this_property": ["The learned potential PET-OMat, first guess at the structure, which DFT may not use (6 atoms): 8 s on 4 vCPUs (Intel Xeon).", "The learned potential PET-OMat, screening and relaxations of candidate slabs, 3 runs (at most 112 atoms): from 31 s (1 face) to 2.5 min (14 faces) on 16 vCPUs (AMD EPYC), summing to 3.5 min.", "r²SCAN relaxation in a fixed cell (30 atoms, 40 k-points, cell with vacuum, 5 steps): 67 s on 16 vCPUs (Intel Xeon).", "r²SCAN single point, 2 runs: 37 s (6 atoms, 1,875 k-points) and 63 s (30 atoms, 75 k-points, cell with vacuum) on 4 vCPUs.", "r²SCAN relaxation in a fixed cell, 3 runs (cell with vacuum, 5 steps): from 32 s (36 atoms, 35 k-points) to 51 s (36 atoms, 30 k-points) on 16 vCPUs (AMD EPYC), summing to 2.0 min.", "r²SCAN single point, 6 runs: from 22 s (6 atoms, 1,890 k-points) to 67 s (36 atoms, 72 k-points, cell with vacuum) on 16 vCPUs, summing to 4.5 min.", "Together these used 3.1 vCPU-hours.", "These runs were for 4 cuts of its faces together."]}}